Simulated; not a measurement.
{"film": "amorphous In–Ga oxide (In:Ga = 1:5)", "defect": "one added H", "method": "Plane-wave PAW DFT in VASP 6.6.1, with the potentials In_d, Ga_d_GW, Zn, O and H, at 450 eV, in a periodic amorphous cell of about 72 metal atoms, made self-consistent at the one k-point (¼, ¼, ¼). Each run begins with a rough one in PBEsol, which in a charged cell gives a BRMIX warning, as it starts from neutral atoms. Every run is a single point at a structure that r²SCAN relaxed in our DFT code, in a cell that a learned potential had quenched. A defect's structure is a minimum from a search about one site. It needn't be the lowest there, nor its charge the stable one. The cell has one defect for about 100 O, and a uniform background cancels any charge. Its O are matched to the perfect film's by the least movement, which also names any vacant site, and a distance from the defect is from the nearest of that site and its H. r²SCAN and LAK are meta-GGAs, and HSE06 is a screened hybrid. A quadrupole coupling, as NMR sees it, is C_Q = eQV_zz/h, where V_zz is the largest principal value in size of the electric field gradient at the nucleus, with the atoms at rest and no spin. η is that tensor's asymmetry, from 0 to 1, and near 1 the sign of C_Q means little. Q is 2.85783 for ²H, −25.58 for ¹⁷O, 772 for ¹¹⁵In, 107 for ⁷¹Ga and 122 for ⁶⁷Zn, in mb (Pyykkö, Mol. Phys. 116, 1328, 2018), the last good to 8%. The cores are frozen, so their polarisation is left out. The atoms described are any H, any hydroxyl's O, the nearest metal to any H on metal and, where electrons are trapped, the nearby metal or pair of metals whose spheres gain most s electrons in r²SCAN. Beside an H, those must also match the metals that hold the electrons in our DFT code. If that leaves no O or no metal, the most changed one is added, which is that within 4 Å whose 1s level the defect moves most, up or down. In, Ga and Zn count as bonded to O within 2.65, 2.35 and 2.5 Å, and to H within 2.45, 2.2 and 2.25, and H to O within 1.3.", "film's_making": "The film is modelled by 8 cubic, periodic and stoichiometric cells of 180 atoms, with no surface and no hydrogen of their own. A learned potential cooled each from a melt, at 10 K/ps from 1,900 to 700 K, at no pressure. r²SCAN relaxed the cells to zero pressure, though a cube keeps a shear stress of about 1 GPa, and aged them: it put a vacancy (neutral, and +2) or a proton at each O, or a hydride beside each metal atom, relaxed, undid that and relaxed again, and kept any form that was over 0.04 eV lower with no O–O or metal–metal bond. A wider search can still find lower ones. A sputtered or ALD film isn't made so, and its structure may differ.", "known_errors": "Against PySCF's r²SCAN with all electrons in 11 small molecules, the gradients at In, Ga and Zn were on average 10 to 12% too small with the usual potentials, and 2 to 4% with semicore ones, which free the next s and p shells. With either they were about 4% too small at O, and 3% too large at H. In four cells of amorphous InGaZnO₄, semicore potentials raised In's by 10%, Ga's by 9% and Zn's by 4%. No value here is corrected for that. In five defects' cells with the usual potentials, a cutoff of 600 eV or four k-points moved an element's in r²SCAN by under 1% on average. No larger cell was tried, and no second code has repeated a film.", "lab_check": "Against seven measured couplings of Zn, Ga and O in crystalline oxides and hydroxides, r²SCAN's median miss was 20%, which misses our bar of 15%, LAK's 20% and HSE06's 18%. r²SCAN's were 20 to 26% too small at three Ga, 43% at the one Zn, and up to 17% too large at three O. With semicore potentials, which we tried afterwards, its median miss was 18%. We found none at In or H, or in a film.", "series": "Quadrupole couplings: added H atoms in amorphous In–Ga oxide (In:Ga = 1:5)", "cell": {"name": "cell 7, site 80", "atoms_with_no_defect": "In12 Ga60 O108", "side_Å": 12.94, "film's_density_g/cm³": 5.5}, "charge": "−1", "hydrogen_is": "a hydroxyl", "atoms_within_4_Å_of_the_defect_or_described_below,_by_their_numbers_in_this_cell,_xyz_in_Å": "H 180: 0.00 0.00 0.00; O 80: 0.12 0.51 0.84; O 106: 0.28 -0.53 -1.77; Ga 69: -1.61 0.24 1.87; Ga 23: 0.20 2.49 -0.08; O 156: -1.04 1.86 -1.31; O 132: -2.25 -1.01 0.60; Ga 17: 1.74 -0.12 1.92; Ga 24: 2.06 -0.68 -1.50; O 125: 2.55 -0.67 0.25; Ga 21: -0.38 0.91 -2.83; O 120: 1.97 2.35 -0.59; Ga 61: -2.11 -2.30 -0.76; O 96: -0.50 -3.23 -0.92; Ga 35: -0.01 -2.41 -2.55; O 136: 0.92 0.79 3.36; O 151: -2.61 1.85 1.72; O 137: -0.36 3.30 1.50; O 172: 1.85 -1.86 2.56; O 74: -1.96 -1.86 -2.52; O 97: 2.11 -2.47 -2.07; O 88: 3.20 0.50 -2.29; O 78: 2.13 2.78 1.89; In 3: -1.03 0.54 4.40", "about_this_form": ["Its H is bonded as at charge +1, and metals nearby trap the two further electrons. Except in Ga-rich films with no In, such forms nearly always lie over their site's form at +1 in HSE06, even with the Fermi level at the conduction edge."], "nuclei": [{"nucleus": "²H of atom 180", "is": "a hydroxyl's H", "neighbours_(and_how_many_O_each_metal_has)": "nearest O at 0.987 and 1.87 Å; its O has Ga at 2.03 Å (3 O), Ga at 2.05 Å (5 O), Ga at 2.18 Å (5 O)", "C_Q_MHz": {"r²SCAN": 0.229, "LAK": 0.227, "HSE06": 0.23}, "η": {"r²SCAN": 0.02, "LAK": 0.02, "HSE06": 0.02}}, {"nucleus": "¹⁷O of atom 80", "is": "a hydroxyl's O", "neighbours_(and_how_many_O_each_metal_has)": "Ga at 2.03 Å (3 O), Ga at 2.05 Å (5 O), Ga at 2.18 Å (5 O); H at 0.987 Å", "from_the_defect_Å": 0.99, "in_the_perfect_film": "Ga at 1.85 Å (4 O), Ga at 1.89 Å (5 O), Ga at 1.95 Å (5 O)", "moved_from_there_Å": 0.24, "in_the_perfect_film_in_r²SCAN": {"C_Q_MHz": 6.57, "η": 0.52}, "C_Q_MHz": {"r²SCAN": -4.39, "LAK": -4.65, "HSE06": -4.42}, "η": {"r²SCAN": 0.24, "LAK": 0.22, "HSE06": 0.25}}, {"nucleus": "⁷¹Ga of atom 69", "is": "a metal with a share of the trapped electrons", "neighbours": "O at 1.89, 1.90 and 2.03 Å; nearest metal In at 2.62 Å", "from_the_defect_Å": 2.48, "in_the_perfect_film": "O at 1.81, 1.85, 1.87 and 1.94 Å; nearest metal Ga at 2.70 Å", "moved_from_there_Å": 1.45, "s_electrons_gained_in_r²SCAN": 0.15, "in_the_perfect_film_in_r²SCAN": {"C_Q_MHz": 16.8, "η": 0.71}, "C_Q_MHz": {"r²SCAN": 25.2, "LAK": 26.2, "HSE06": 25.8}, "η": {"r²SCAN": 0.83, "LAK": 0.89, "HSE06": 0.86}}, {"nucleus": "¹¹⁵In of atom 3", "is": "a metal with a share of the trapped electrons", "neighbours": "O at 2.10, 2.19, 2.23 and 2.28 Å; nearest metal Ga at 2.62 Å", "from_the_defect_Å": 4.56, "in_the_perfect_film": "O at 2.01, 2.07, 2.08 and 2.14 Å; nearest metal Ga at 2.91 Å", "moved_from_there_Å": 0.48, "s_electrons_gained_in_r²SCAN": 0.07, "in_the_perfect_film_in_r²SCAN": {"C_Q_MHz": -331, "η": 0.48}, "C_Q_MHz": {"r²SCAN": 336, "LAK": 339, "HSE06": 357}, "η": {"r²SCAN": 0.32, "LAK": 0.36, "HSE06": 0.34}}], "other_atoms_within_4_Å": {"columns": "the atom (and its neighbours), its distance from the defect in Å, C_Q in MHz in the perfect film in r²SCAN, the same here in r²SCAN, LAK and HSE06, and η here in r²SCAN", "rows": ["O 106 (Ga3) 1.87 5.05 3.53 3.34 3.65 0.46", "Ga 23 (5 O) 2.50 20.5 18.6 19.2 19.4 0.36", "O 156 (Ga3, was Ga4) 2.50 -2.52 4.53 4.24 4.67 0.39", "O 132 (InGa2) 2.54 5.08 -5.00 -4.68 5.21 0.96", "Ga 17 (5 O) 2.59 -15.4 -16.6 -16.8 -17.3 0.44", "Ga 24 (4 O) 2.64 -19.1 -13.8 -13.7 -14.2 0.73", "O 125 (Ga3) 2.65 5.32 5.48 5.08 5.71 0.16", "Ga 21 (5 O) 3.00 -15.6 13.9 13.9 14.4 0.54", "O 120 (Ga3) 3.12 5.20 5.08 4.77 5.25 0.55", "Ga 61 (4 O) 3.21 -19.6 -16.7 -16.6 -17.5 0.37", "O 96 (Ga3) 3.39 6.21 6.05 5.66 6.25 0.14", "Ga 35 (6 O) 3.51 -25.5 -28.3 -28.7 -29.3 0.07", "O 136 (InGa3, was InGa2) 3.57 -4.13 -3.25 -3.13 -3.39 0.60", "O 151 (Ga3) 3.63 4.46 5.33 4.95 5.58 0.26", "O 137 (Ga3) 3.64 4.85 5.17 4.90 5.33 0.28", "O 172 (InGa2) 3.67 4.58 4.78 4.50 4.95 0.75", "O 74 (Ga3) 3.69 5.65 5.98 5.66 6.13 0.55", "O 97 (Ga3) 3.85 3.10 3.29 3.10 3.41 0.61", "O 88 (Ga3) 3.97 6.86 6.70 6.39 6.83 0.43", "O 78 (Ga3) 3.98 4.03 4.21 3.94 4.38 0.57"]}, "run_times": ["r²SCAN ground state, with core levels and field gradients, in VASP, 2 runs (180 to 181 atoms): 568 to 855 s each on 16 vCPUs (Intel Xeon).", "LAK ground state, with core levels and field gradients, in VASP (181 atoms): 1,275 s on 16 vCPUs (AMD EPYC).", "HSE06 ground state, with core levels and field gradients, in VASP (181 atoms): 3,638 s on 16 vCPUs (AMD EPYC)."]}